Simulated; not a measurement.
{"material": "Fm-3m LaSe(100) on Fm-3m NiSi₂(110)", "family": "joints between two conductors", "design": {"substrate": "NiSi2", "film": "LaSe", "fit": 1}, "method": "One abrupt interface between two stoichiometric slabs in vacuum, at 0 K, with the film strained to the substrate. Indices are on the axes of each space group's standard setting. Each crystal was relaxed beforehand in r²SCAN+rVV10 in VASP. The learned potential PET-MAD ranked its faces and endings, and with D3 chose the arrangement, and but for magnetic metals and some other magnets set the film's thinning and inner displacements and each slab's far face, which DFT holds as they are. r²SCAN+rVV10 in our DFT code (PAW, 480 eV, dipole correction) relaxed up to 6 Å on each side of the interface, and the same atoms of each slab alone, for up to three pairs of endings. The values are those of the pair with the highest work of separation less the cost of its two cuts, which is the potential's less what the bare slabs gain in DFT.", "check_against_measurements": {"summary": "The works were compared with published values for 30 pairs. The 6 pairs of solid elements, whose values rest on estimated surface energies, were 0.27 J/m² off (root mean square), but the 24 of a metal on a carbide, nitride or boride, mostly measured as liquid drops and then raised by 28% (the median by which the solid metals' calculated surface energies exceed their liquids' measured surface tensions), were 1.3 J/m² too high on average, and their differences hardly beat predicting none (1.15 against 1.26 J/m²). The work functions of 41 faces, nearly all of elements, were 0.31 eV off, and 0.11 eV too low on average. Works between other compounds, and the distance, are unchecked. About a fifth of the library was added after this comparison: most of its magnets, ordered alloys and semimetals, every crystal of over 24 atoms, and those with Pr, Nd or a noble gas.", "properties": {"work of separation": {"bar": "missed, with an error in a change of 1.18 J/m², against a bar of 0.45 and 1.44 for predicting no change", "least_change_taken_as_resolved": "1.45 J/m²"}, "contact potential": {"bar": "missed, with an error in a change of 0.41 eV, against a bar of 0.30 and 0.82 for predicting no change", "least_change_taken_as_resolved": "0.45 eV"}}}, "warnings": ["Nothing tests how far the two crystals would react in time, or whether this interface could be grown. Other faces, endings or oxygen contents can give very different values."], "substrate": {"formula": "NiSi2", "space_group": "Fm-3m", "lattice_lengths_A": [5.375, 5.375, 5.375], "face": "(110)", "cells_in_the_ending": 1, "outer_planes_before_relaxing": "NiSi₂, NiSi₂ at 1.9 Å", "on_the_relaxed_bare_face": "each element's outermost atom lies at a depth of 0.0 Å for Si and 0.1 Å for Ni", "bare_work_function_eV": 4.74}, "film": {"formula": "LaSe", "space_group": "Fm-3m", "lattice_lengths_A": [6.083, 6.083, 6.083], "face": "(100)", "cells_in_the_ending": 1, "outer_planes_before_relaxing": "LaSe, LaSe at 3.0 Å", "on_the_relaxed_bare_face": "each element's outermost atom lies at a depth of 0.0 Å for Se and 0.3 Å for La", "note": "The lattice lengths are the unstrained crystal's, and the bare levels the strained film's.", "bare_work_function_eV": 2.33}, "fit": "9 cells of LaSe(100) on 8 of NiSi₂(110), with [02-1] along [1-1-2], in 163.4 Å² and 240 atoms; the film is strained by +2.0% and −3.8% in the plane and +0.4% along its normal", "values": {"work_of_separation_J_per_m2": 1.77, "shortest_distance_across_A": 2.81, "contact_potential_eV": -2.41}, "standard_errors": {}, "definitions": {"work_of_separation_J_per_m2": "The energy to part the interface into two relaxed slabs, with the film still strained.", "shortest_distance_across_A": "The shortest distance between an atom of the substrate and one of the film.", "contact_potential_eV": "The film's work function less the substrate's, on the bare faces that join."}, "search": ["the learned potential PET-MAD, with D3's dispersion, relaxed 32 placings, and has a work of separation of 1.73 J/m² for this one", "NiSi₂ ends, before relaxing and in one cell of its face, in NiSi₂, NiSi₂ at 1.9 Å", "LaSe ends, before relaxing and in one cell of its face, in LaSe, LaSe at 3.0 Å"], "other_endings": [], "bonding": "shortest distance across 2.81 Å (La–Ni, the film's atom first); contacts within 1.17 times their covalent radii and 0.7 Å of both atoms' shortest: La–Ni 6.1 per nm² at 2.81–3.62 Å, La–Si 11.6 per nm² at 2.89–3.66 Å", "structure": {"cell_A": [[7.601, 10.749, 0.0], [-7.601, 10.749, 0.0], [0.0, 0.0, 38.4]], "symbols": "Ni Si Si Ni Si Si Ni Si Si Ni Si Si Ni Si Si Ni Si Si Ni Si Si Ni Si Si Ni Si Si Ni Si Si Ni Si Si Ni Si Si Ni Si Si Ni Si Si Ni Si Si Ni Si Si Ni Si Si Ni Si Si Ni Si Si Ni Si Si Ni Si Si Ni Si Si Ni Si Si Ni Si Si Ni Si Si Ni Si Si Ni Si Si Ni Si Si Ni Si Si Ni Si Si Ni Si Si Ni Si Si Ni Si Si Ni Si Si Ni Si Si Ni Si Si Ni Si Si Ni Si Si Ni Si Si Ni Si Si Ni Si Si Ni Si Si Ni Si Si Ni Si Si Ni Si Si Ni Si Si Ni Si Si Ni Si Si Ni Si Si Ni Si Si Ni Si Si Ni Si Si Ni Si Si Ni Si Si Ni Si Si Ni Si Si La Se La Se La Se La Se La Se La Se La Se La Se La Se La Se La Se La Se La Se La Se La Se La Se La Se La Se La Se La Se La Se La Se La Se La Se La Se La Se La Se La Se La Se La Se La Se La Se La Se La Se La Se La Se", "substrate_atoms": 168, "positions_from_the_learned_potential_A": [[-3.8, 5.38, 7.35], [-1.9, 6.8, 7.24], [-1.9, 9.33, 7.24], [-1.9, 8.06, 9.29], [-3.8, 9.4, 9.14], [-3.8, 6.73, 9.14], [-3.8, 5.38, 11.08], [-1.9, 6.7, 11.09], [-1.9, 9.42, 11.09], [-1.9, 8.06, 12.97], [-3.8, 9.41, 12.97], [-3.8, 6.72, 12.97], [-3.79, 5.38, 14.87], [-1.89, 6.71, 14.86], [-1.9, 9.41, 14.86], [-1.88, 8.07, 16.71], [-3.8, 9.41, 16.78], [-3.78, 6.73, 16.8], [-3.81, 5.4, 18.62], [-1.87, 6.77, 18.72], [-1.86, 9.46, 18.66], [-3.8, 10.75, 7.35], [-1.9, 12.18, 7.24], [-1.9, 14.7, 7.24], [-1.9, 13.44, 9.29], [-3.8, 14.78, 9.14], [-3.8, 12.1, 9.14], [-3.8, 10.75, 11.08], [-1.9, 12.08, 11.09], [-1.9, 14.8, 11.09], [-1.9, 13.44, 12.97], [-3.8, 14.78, 12.97], [-3.8, 12.09, 12.97], [-3.79, 10.74, 14.85], [-1.89, 12.08, 14.84], [-1.9, 14.8, 14.84], [-1.9, 13.44, 16.66], [-3.82, 14.78, 16.77], [-3.79, 12.08, 16.77], [-3.82, 10.74, 18.6], [-1.92, 12.19, 18.74], [-1.88, 14.76, 18.54], [-7.6, 10.75, 7.35], [-5.7, 12.18, 7.24], [1.9, 3.95, 7.24], [1.9, 2.69, 9.29], [0.0, 4.03, 9.14], [0.0, 1.35, 9.14], [-0.0, 0.0, 11.08], [-5.7, 12.08, 11.09], [1.9, 4.05, 11.09], [1.9, 2.69, 12.97], [0.0, 4.03, 12.97], [-0.0, 1.34, 12.97], [7.6, 10.75, 14.85], [-5.7, 12.07, 14.84], [1.89, 4.04, 14.85], [-5.7, 13.43, 16.66], [0.0, 3.99, 16.74], [-0.01, 1.31, 16.79], [-0.0, 21.45, 18.63], [-5.72, 12.1, 18.54], [1.92, 3.92, 18.74], [0.0, 5.38, 7.35], [1.9, 6.8, 7.24], [1.9, 9.33, 7.24], [1.9, 8.06, 9.29], [0.0, 9.4, 9.14], [0.0, 6.73, 9.14], [-0.0, 5.38, 11.08], [1.9, 6.7, 11.09], [1.9, 9.42, 11.09], [1.9, 8.06, 12.97], [-0.0, 9.41, 12.97], [0.0, 6.72, 12.97], [-0.01, 5.37, 14.84], [1.9, 6.71, 14.86], [1.9, 9.4, 14.86], [1.88, 8.05, 16.71], [0.01, 9.42, 16.78], [-0.01, 6.7, 16.77], [-0.0, 5.3, 18.54], [1.86, 6.66, 18.66], [1.87, 9.35, 18.72], [0.0, 10.75, 7.35], [1.9, 12.18, 7.24], [1.9, 14.7, 7.24], [1.9, 13.44, 9.29], [0.0, 14.78, 9.14], [0.0, 12.1, 9.14], [-0.0, 10.75, 11.08], [1.9, 12.08, 11.09], [1.9, 14.8, 11.09], [1.9, 13.44, 12.97], [-0.0, 14.78, 12.97], [0.0, 12.09, 12.97], [0.01, 10.75, 14.84], [1.9, 12.09, 14.87], [1.91, 14.79, 14.86], [1.9, 13.45, 16.72], [0.01, 14.8, 16.78], [-0.0, 12.13, 16.74], [0.01, 10.82, 18.55], [1.93, 12.15, 18.72], [1.91, 14.78, 18.72], [0.0, 16.13, 7.35], [1.9, 17.55, 7.24], [-5.7, 9.33, 7.24], [-5.7, 8.06, 9.29], [0.0, 20.15, 9.14], [0.0, 17.48, 9.14], [-0.0, 16.12, 11.08], [1.9, 17.45, 11.09], [-5.7, 9.42, 11.09], [-5.7, 8.06, 12.97], [-0.0, 20.15, 12.97], [-0.0, 17.47, 12.97], [0.0, 16.12, 14.85], [1.9, 17.45, 14.85], [-5.7, 9.42, 14.85], [-5.7, 8.07, 16.68], [0.01, 20.15, 16.77], [-0.0, 17.46, 16.78], [0.0, 16.16, 18.63], [1.94, 17.59, 18.64], [-5.7, 9.36, 18.75], [-3.8, 16.13, 7.35], [-1.9, 17.55, 7.24], [5.71, 9.33, 7.24], [5.7, 8.06, 9.29], [3.8, 9.4, 9.14], [3.8, 6.73, 9.14], [3.8, 5.38, 11.08], [-1.9, 17.45, 11.09], [5.7, 9.42, 11.09], [5.7, 8.06, 12.97], [3.8, 9.41, 12.97], [3.8, 6.72, 12.97], [3.79, 5.38, 14.85], [-1.9, 17.45, 14.85], [5.7, 9.41, 14.86], [-1.9, 18.8, 16.68], [3.78, 9.39, 16.8], [3.8, 6.71, 16.78], [-3.78, 16.11, 18.6], [-1.91, 17.5, 18.74], [5.67, 9.28, 18.64], [3.8, 10.75, 7.35], [5.7, 12.18, 7.24], [-1.9, 3.95, 7.24], [-1.9, 2.69, 9.29], [3.8, 14.78, 9.14], [3.8, 12.1, 9.14], [3.8, 10.75, 11.08], [5.7, 12.08, 11.09], [-1.9, 4.05, 11.09], [5.7, 13.44, 12.97], [3.8, 14.78, 12.97], [3.8, 12.09, 12.97], [3.79, 10.75, 14.87], [5.69, 12.08, 14.86], [-1.9, 4.03, 14.87], [5.69, 13.42, 16.72], [3.8, 14.79, 16.81], [3.8, 12.08, 16.81], [3.81, 10.72, 18.62], [5.7, 12.09, 18.72], [-1.93, 3.97, 18.72], [-2.53, 11.64, 30.86], [-5.48, 12.24, 31.16], [-5.48, 12.23, 27.99], [-2.53, 11.64, 27.95], [-2.53, 11.63, 24.96], [-5.48, 12.24, 24.83], [-5.45, 12.23, 21.42], [-2.53, 11.57, 22.01], [0.85, 14.03, 30.86], [-2.1, 14.63, 31.16], [-2.1, 14.62, 27.99], [0.85, 14.03, 27.95], [0.85, 14.01, 24.95], [-2.11, 14.62, 24.84], [-2.13, 14.64, 21.42], [0.8, 13.93, 22.0], [-3.37, 5.67, 30.86], [1.27, 17.01, 31.16], [1.27, 17.01, 27.99], [-3.37, 5.66, 27.95], [-3.38, 5.66, 24.96], [1.27, 17.0, 24.84], [1.23, 16.86, 21.4], [-3.41, 5.59, 22.02], [0.01, 8.06, 30.86], [-2.95, 8.65, 31.16], [-2.95, 8.65, 27.99], [0.01, 8.05, 27.95], [0.01, 8.05, 24.92], [-2.95, 8.64, 24.83], [-3.09, 8.52, 21.2], [0.01, 8.06, 21.95], [3.38, 10.44, 30.86], [0.43, 11.04, 31.16], [0.43, 11.04, 27.99], [3.38, 10.44, 27.95], [3.39, 10.46, 24.96], [0.43, 11.03, 24.84], [0.44, 10.98, 21.35], [3.43, 10.52, 22.02], [-0.84, 2.08, 30.86], [3.81, 13.43, 31.16], [3.81, 13.43, 27.99], [-0.84, 2.08, 27.95], [-0.84, 2.1, 24.95], [3.81, 13.43, 24.86], [3.81, 13.43, 21.03], [-0.78, 2.19, 22.0], [2.54, 4.47, 30.86], [-0.41, 5.07, 31.16], [-0.41, 5.07, 27.99], [2.54, 4.47, 27.95], [2.54, 4.49, 24.96], [-0.42, 5.08, 24.84], [-0.42, 5.14, 21.35], [2.55, 4.55, 22.01], [-1.68, 17.61, 30.86], [2.96, 7.46, 31.16], [2.96, 7.46, 27.99], [-1.68, 17.61, 27.95], [-1.69, 17.62, 24.98], [2.96, 7.48, 24.83], [3.11, 7.59, 21.2], [-1.65, 17.66, 22.04], [-5.91, 9.25, 30.86], [6.34, 9.85, 31.16], [6.34, 9.84, 27.99], [-5.91, 9.25, 27.95], [-5.9, 9.24, 24.98], [6.35, 9.86, 24.84], [6.39, 10.0, 21.41], [-5.94, 9.2, 22.04]], "relaxed_positions_A": [[-3.8, 5.38, 7.35], [-1.9, 6.8, 7.24], [-1.9, 9.33, 7.24], [-1.9, 8.06, 9.29], [-3.8, 9.4, 9.14], [-3.8, 6.73, 9.14], [-3.8, 5.38, 11.08], [-1.9, 6.7, 11.09], [-1.9, 9.42, 11.09], [-1.9, 8.06, 12.97], [-3.8, 9.41, 12.97], [-3.8, 6.72, 12.97], [-3.79, 5.38, 14.87], [-1.89, 6.73, 14.88], [-1.89, 9.41, 14.88], [-1.88, 8.08, 16.74], [-3.79, 9.43, 16.8], [-3.78, 6.73, 16.83], [-3.8, 5.41, 18.63], [-1.86, 6.78, 18.75], [-1.84, 9.48, 18.68], [-3.8, 10.75, 7.35], [-1.9, 12.18, 7.24], [-1.9, 14.7, 7.24], [-1.9, 13.44, 9.29], [-3.8, 14.78, 9.14], [-3.8, 12.1, 9.14], [-3.8, 10.75, 11.08], [-1.9, 12.08, 11.09], [-1.9, 14.8, 11.09], [-1.9, 13.44, 12.97], [-3.8, 14.78, 12.97], [-3.8, 12.09, 12.97], [-3.79, 10.75, 14.83], [-1.89, 12.09, 14.86], [-1.9, 14.79, 14.86], [-1.89, 13.45, 16.68], [-3.81, 14.79, 16.78], [-3.79, 12.09, 16.78], [-3.82, 10.77, 18.6], [-1.9, 12.19, 18.75], [-1.88, 14.77, 18.57], [-7.6, 10.75, 7.35], [-5.7, 12.18, 7.24], [1.9, 3.95, 7.24], [1.9, 2.69, 9.29], [0.0, 4.03, 9.14], [0.0, 1.35, 9.14], [-0.0, 0.0, 11.08], [-5.7, 12.08, 11.09], [1.9, 4.05, 11.09], [1.9, 2.69, 12.97], [0.0, 4.03, 12.97], [0.0, 1.34, 12.97], [7.6, 10.75, 14.83], [-5.7, 12.08, 14.86], [1.89, 4.04, 14.86], [-5.71, 13.43, 16.68], [-0.0, 3.99, 16.75], [-0.02, 1.3, 16.8], [0.0, 21.45, 18.62], [-5.72, 12.1, 18.57], [1.9, 3.94, 18.74], [0.0, 5.38, 7.35], [1.9, 6.8, 7.24], [1.9, 9.33, 7.24], [1.9, 8.06, 9.29], [0.0, 9.4, 9.14], [0.0, 6.73, 9.14], [-0.0, 5.38, 11.08], [1.9, 6.7, 11.09], [1.9, 9.42, 11.09], [1.9, 8.06, 12.97], [0.0, 9.41, 12.97], [0.0, 6.72, 12.97], [-0.01, 5.37, 14.84], [1.89, 6.72, 14.88], [1.89, 9.39, 14.88], [1.88, 8.04, 16.74], [0.02, 9.43, 16.79], [-0.02, 6.7, 16.79], [-0.01, 5.3, 18.54], [1.84, 6.64, 18.69], [1.86, 9.34, 18.75], [0.0, 10.75, 7.35], [1.9, 12.18, 7.24], [1.9, 14.7, 7.24], [1.9, 13.44, 9.29], [0.0, 14.78, 9.14], [0.0, 12.1, 9.14], [-0.0, 10.75, 11.08], [1.9, 12.08, 11.09], [1.9, 14.8, 11.09], [1.9, 13.44, 12.97], [0.0, 14.78, 12.97], [0.0, 12.09, 12.97], [0.01, 10.75, 14.84], [1.91, 12.11, 14.89], [1.91, 14.79, 14.88], [1.91, 13.47, 16.75], [0.02, 14.82, 16.8], [0.0, 12.13, 16.75], [0.01, 10.83, 18.54], [1.93, 12.17, 18.74], [1.9, 14.79, 18.78], [0.0, 16.13, 7.35], [1.9, 17.55, 7.24], [-5.7, 9.33, 7.24], [-5.7, 8.06, 9.29], [0.0, 20.15, 9.14], [0.0, 17.48, 9.14], [-0.0, 16.12, 11.08], [1.9, 17.45, 11.09], [-5.7, 9.42, 11.09], [-5.7, 8.06, 12.97], [0.0, 20.15, 12.97], [0.0, 17.47, 12.97], [0.0, 16.12, 14.83], [1.91, 17.47, 14.87], [-5.7, 9.41, 14.87], [-5.69, 8.07, 16.69], [-0.0, 20.16, 16.78], [0.0, 17.46, 16.78], [0.0, 16.17, 18.62], [1.95, 17.6, 18.66], [-5.68, 9.39, 18.75], [-3.8, 16.13, 7.35], [-1.9, 17.55, 7.24], [5.71, 9.33, 7.24], [5.7, 8.06, 9.29], [3.8, 9.4, 9.14], [3.8, 6.73, 9.14], [3.8, 5.38, 11.08], [-1.9, 17.45, 11.09], [5.7, 9.42, 11.09], [5.7, 8.06, 12.97], [3.8, 9.41, 12.97], [3.8, 6.72, 12.97], [3.79, 5.38, 14.83], [-1.9, 17.46, 14.87], [5.69, 9.41, 14.87], [-1.91, 18.8, 16.69], [3.78, 9.39, 16.83], [3.79, 6.69, 16.8], [-3.78, 16.1, 18.6], [-1.92, 17.48, 18.75], [5.65, 9.27, 18.67], [3.8, 10.75, 7.35], [5.7, 12.18, 7.24], [-1.9, 3.95, 7.24], [-1.9, 2.69, 9.29], [3.8, 14.78, 9.14], [3.8, 12.1, 9.14], [3.8, 10.75, 11.08], [5.7, 12.08, 11.09], [-1.9, 4.05, 11.09], [5.7, 13.44, 12.97], [3.8, 14.78, 12.97], [3.8, 12.09, 12.97], [3.79, 10.75, 14.87], [5.69, 12.09, 14.88], [-1.91, 4.01, 14.89], [5.69, 13.41, 16.75], [3.81, 14.8, 16.84], [3.79, 12.07, 16.84], [3.8, 10.72, 18.63], [5.7, 12.08, 18.78], [-1.93, 3.96, 18.74], [-2.53, 11.64, 30.9], [-5.48, 12.24, 31.2], [-5.48, 12.24, 28.03], [-2.53, 11.64, 27.99], [-2.52, 11.62, 24.99], [-5.48, 12.24, 24.83], [-5.45, 12.21, 21.45], [-2.51, 11.55, 22.04], [0.85, 14.03, 30.9], [-2.1, 14.63, 31.2], [-2.1, 14.63, 28.03], [0.85, 14.03, 27.99], [0.85, 14.01, 25.0], [-2.11, 14.63, 24.84], [-2.14, 14.66, 21.45], [0.81, 13.91, 22.05], [-3.37, 5.67, 30.9], [1.27, 17.02, 31.2], [1.27, 17.02, 28.03], [-3.37, 5.67, 27.99], [-3.38, 5.66, 25.01], [1.26, 17.0, 24.85], [1.25, 16.82, 21.4], [-3.4, 5.58, 22.07], [0.01, 8.06, 30.9], [-2.95, 8.66, 31.2], [-2.95, 8.66, 28.03], [0.01, 8.06, 27.99], [0.01, 8.06, 24.97], [-2.95, 8.64, 24.84], [-3.08, 8.52, 21.19], [0.01, 8.06, 21.99], [3.38, 10.45, 30.9], [0.43, 11.05, 31.2], [0.43, 11.05, 28.03], [3.38, 10.45, 27.99], [3.39, 10.46, 25.01], [0.43, 11.03, 24.86], [0.45, 10.96, 21.32], [3.42, 10.53, 22.07], [-0.84, 2.09, 30.9], [3.81, 13.44, 31.2], [3.81, 13.43, 28.03], [-0.84, 2.09, 27.99], [-0.84, 2.11, 25.0], [3.81, 13.43, 24.88], [3.81, 13.43, 21.02], [-0.79, 2.21, 22.05], [2.54, 4.48, 30.9], [-0.41, 5.08, 31.2], [-0.41, 5.07, 28.03], [2.54, 4.48, 27.99], [2.54, 4.49, 24.99], [-0.42, 5.09, 24.86], [-0.44, 5.16, 21.32], [2.52, 4.56, 22.04], [-1.68, 17.62, 30.9], [2.96, 7.47, 31.2], [2.96, 7.46, 28.03], [-1.68, 17.61, 27.99], [-1.69, 17.63, 25.01], [2.96, 7.48, 24.84], [3.1, 7.6, 21.19], [-1.64, 17.67, 22.07], [-5.91, 9.26, 30.9], [6.34, 9.85, 31.2], [6.34, 9.85, 28.03], [-5.91, 9.25, 27.99], [-5.9, 9.24, 25.01], [6.35, 9.87, 24.85], [6.37, 10.05, 21.4], [-5.95, 9.2, 22.07]], "largest_force_eV_per_A": 0.021}, "run_times": ["structure search with the learned potential PET-MAD and D3 (240 atoms): 405 s on 16 vCPUs (AMD EPYC).", "r²SCAN+rVV10 relaxation of a slab in our DFT code, 3 runs (72 to 240 atoms): 103 to 1,010 s each on 16 vCPUs (AMD EPYC).", "r²SCAN+rVV10 single point of a slab in our DFT code (240 atoms): 514 s on 60 vCPUs (Intel Xeon).", "r²SCAN+rVV10 single point of a slab in our DFT code, 2 runs (72 to 168 atoms): 191 to 422 s each on 16 vCPUs (AMD EPYC)."]}